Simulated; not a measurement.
{"formula": "Mn2Fe(CN)6", "space_group": "P-31m", "property": "relaxed structure and formation energy", "method": {"name": "r²SCAN", "program": "dft", "known_error": "On compounds other than oxides and halides in our tests, it missed measured formation enthalpies by 0.06 eV per atom and volumes by 1.6% on average. Its competing phases and elements may have used one too. Put on one zero, their energies agreed within 0.13 meV per atom in nine of ten, but about one magnetic run in fifty ended in another state."}, "notes": ["A learned potential took the relaxation's first steps, and DFT finished it. No distortion of lower symmetry was looked for, except any that an order of spins or orbitals brings, so the crystal may be unstable against one.", "The hull is built from a list of measured and predicted phases of these elements, in the same method. Most of those were relaxed by a learned potential and then loosely by DFT, which in a few left the potential's cell as it was.", "In our tests the cohesive energies of 22 transition metals missed by 0.4 eV per atom on average, and a compound carries its elements' errors in proportion.", "Our list of phases has no other structure of this formula, so none was compared.", "The relaxed crystal is itself among the listed phases, one from the Materials Project.", "Its gap is called direct or indirect in the zone of the magnetic cell, which is twice as large as the crystal's primitive cell and folds its bands.", "r²SCAN can choose the wrong magnetic order, or give one to a crystal that really has none."], "caution": "Some of these results are doubtful; see the notes after them.", "structure": {"cell": {"a": 5.982, "c": 6.433}, "sites": [["Mn", "2c", "1/3", "2/3", 0], ["Fe", "1b", 0, 0, 0.5], ["C", "6k", 0.2445, 0, 0.3215], ["N", "6k", 0.3826, 0, 0.1916]], "relaxed_in": "r²SCAN", "before_relaxation": {"source": "a calculated one from the Open Quantum Materials Database", "space_group": "P-31m", "cell": {"a": 5.968, "c": 6.38}, "sites": [["Mn", "2c", "1/3", "2/3", 0], ["Fe", "1b", 0, 0, 0.5], ["C", "6k", 0.2445, 0, 0.3215], ["N", "6k", 0.3864, 0, 0.1908]]}}, "values": {"formation_energy_eV_per_atom": 0.005, "energy_above_hull_meV_per_atom": 191, "cohesive_energy_eV_per_atom": 5.7, "band_gap_eV": 3.24, "gap_is_direct": false, "least_direct_gap_eV": 3.27, "density_g_per_cm3": 2.68, "volume_Å3_per_atom": 13.29, "magnetic_order": "antiferromagnetic", "kind_of_order_is_decided_in_this_method": true, "net_moment_μB_per_formula_unit": 0.0, "dimensions_of_bonding": 3, "is_polar": false, "nearest_neighbours_Å": {"C–N": 1.17, "Fe–C": 1.86, "Mn–N": 2.23}, "neighbours": {"Mn": "6 N at 2.23 Å [MnN₆ octahedron, angles 79 to 98°]", "Fe": "6 C at 1.86 Å [FeC₆ octahedron, angles 86 to 94°]", "C": "1 N at 1.17 Å and 1 Fe at 1.86 Å (N–C–Fe 173°)", "N": "1 C at 1.17 Å and 2 Mn at 2.23 Å"}, "shortest_distances_of_other_pairs_Å": {"Mn–Mn": 3.45}, "lowest_mixture_of_other_formulas": [{"formula": "MnCN2", "space_group": "P6_3/mmc", "share_of_atoms": 0.533, "formation_energy_eV_per_atom": -0.31, "structure_is_from": "our own calculations"}, {"formula": "C", "share_of_atoms": 0.267}, {"formula": "FeN", "space_group": "F-43m", "share_of_atoms": 0.133, "formation_energy_eV_per_atom": -0.15, "structure_is_from": "the Materials Project"}, {"formula": "N2", "space_group": "Pa-3", "share_of_atoms": 0.067, "formation_energy_eV_per_atom": -0.016, "structure_is_from": "the Materials Project"}], "energy_above_that_mixture_meV_per_atom": 191}, "notes_on_the_results": {"notes": ["Through its 6 N, Mn shares edges with 3 Mn. That count leaves out Fe and C.", "The formation energy is relative to antiferromagnetic δ-Mn (lower in r²SCAN than its usual form), ferromagnetic bcc Fe, graphite and N₂ molecules.", "The MnCN₂ in the mixture lies 6 meV per atom below a measured form, which is in space group R-3m (COD 1100721).", "Without a U, the gap in r²SCAN of a compound with moments on an open d shell can be several times too narrow."]}, "run_times": {"relaxation_and_ground_state": ["r²SCAN single point, 5 runs (spin-polarised): from 6 s (15 atoms, 4×4×4 k-mesh, light settings) to 13 s (30 atoms, 32 k-points, light settings) on 4 vCPUs (AMD EPYC), summing to 48 s.", "r²SCAN single point, 6 runs (spin-polarised): from 8 s (30 atoms, 32 k-points, light settings) to 14 s (30 atoms, 147 k-points) on 16 vCPUs (AMD EPYC), summing to 57 s.", "r²SCAN relaxation, 2 runs (spin-polarised): 8 s (15 atoms, 4×4×4 k-mesh, 6 steps) and 10 s (30 atoms, 32 k-points, 5 steps) on 16 vCPUs (AMD EPYC).", "r²SCAN single point with band energies, 2 runs (30 atoms, 147 k-points, spin-polarised): 17 s (bands at 33 k-points) and 18 s (bands at 39 k-points) on 16 vCPUs (AMD EPYC).", "Together these used 33 vCPU-minutes."]}}